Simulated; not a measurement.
{"formula": "IrCl6F2", "space_group": "P2_1/c", "property": "electric field gradients and quadrupole couplings", "method": {"name": "r²SCAN+rVV10", "program": "dft", "known_error": "These runs use the DFT code's usual PAW data, as the ground state did."}, "notes": ["The gradients are for atoms at rest. Vzz is the tensor's principal value of largest size. A coupling is the size of eQVzz/h, for the isotope's tabulated quadrupole moment Q (Stone, IAEA, INDC(NDS)-0833, 2021). A site's number counts its element's sites in the structure's order.", "Spin–orbit coupling is left out, which can move the gradients at and beside Ir. In our tests it moved some heavy elements' by next to nothing, and Bi's in Bi₂Se₃ by over half.", "The gradients are those of the magnetic state, whose order, uneven filling of the orbitals or slight distortion can give a site a gradient or an asymmetry that the structure's symmetry forbids. Where it makes a site's atoms differ, the largest is given. An NQR line leaves out the hyperfine field of that order, which would split it.", "The gradient at Ir depends on how its open d shell is filled, which spin–orbit coupling, left out here, can change. In our tests on four salts of Fe with nearly degenerate d orbitals, the splittings were mostly 1.6 to 3 times too large.", "The remaining notes are on the crystal's structure and ground state.", "DFT overbinds the Cl₃⁻ ion. In our test of the free ion, Cl⁻ and Cl₂ bind by 1.07 eV in CCSD(T), but by 1.50 in r²SCAN and 1.29 in HSE06. So a crystal that holds it can seem more stable than it is, by about that difference for each ion. In our tests on three salts of Br₃⁻ and I₃⁻, which are measured from the solid halogens, r²SCAN and HSE06 differed by under 0.1 eV, against 0.6 to 0.7 for those of F₃⁻.", "Without a U, the gap in r²SCAN+rVV10 of a compound with moments on an open d shell can be several times too narrow.", "The magnetic orders were compared without spin–orbit coupling, which is strong on Ir, and can change which is lowest.", "r²SCAN+rVV10 can choose the wrong magnetic order, or give one to a crystal that really has none."], "caution": "Some of these results are doubtful; see the notes after them.", "values": {"sites": {"Ir": {"Vzz_1e21_V_per_m2": -24.2, "asymmetry": 0.62, "Vzz_axis": "at 77° to its shortest bond (to F)", "isotope": "191Ir", "quadrupole_coupling_size_MHz": 478, "highest_NQR_line_MHz": 254}, "Cl1": {"Vzz_1e21_V_per_m2": -30.6, "asymmetry": 0.83, "isotope": "35Cl", "quadrupole_coupling_size_MHz": 60.5, "highest_NQR_line_MHz": 33.5}, "Cl2": {"Vzz_1e21_V_per_m2": -21.5, "asymmetry": 0.77, "isotope": "35Cl", "quadrupole_coupling_size_MHz": 42.5, "highest_NQR_line_MHz": 23.2}, "Cl3": {"Vzz_1e21_V_per_m2": 60.0, "asymmetry": 0.04, "isotope": "35Cl", "quadrupole_coupling_size_MHz": 119, "highest_NQR_line_MHz": 59.3}, "F": {"Vzz_1e21_V_per_m2": 17.3, "asymmetry": 0.59}}}, "structure": {"cell": {"a": 6.623, "b": 6.679, "c": 9.296, "beta": 109.33}, "sites": [["Ir", "2a", 0, 0, 0], ["Cl", "4e", 0.1828, 0.1992, 0.5231], ["Cl", "4e", 0.2972, 0.6833, 0.5032], ["Cl", "4e", 0.4263, 0.1813, 0.7473], ["F", "4e", 0.075, 0.5263, 0.7164]], "relaxed_in": "r²SCAN+rVV10", "starting_structure": "a calculated one from the Alexandria database"}, "ground_state": {"method": "r²SCAN+rVV10", "program": "dft", "energy_above_hull_meV_per_atom": 54, "magnetic_order": "antiferromagnetic", "kind_of_order_is_decided_in_this_method": false}, "notes_on_the_results": {"notes": ["By Löwdin's projections in the DFT code, Ir's d orbitals hold 7.14 electrons, and dxy + dx²−y² − (dxz + dyz)/2 − dz² is −0.53, with z along the axis of Vzz. These counts move charge from anions to cations, so they compare only between sites with like neighbours, and to about 0.03 electron. A positive imbalance makes Vzz more positive, but uneven p orbitals, which aren't counted, often outweigh it.", "The gradient at Ir is less sure than the known error says.", "Where the asymmetry is near 1, Vzz's sign and axis say little.", "The remaining notes are on the crystal's structure and ground state.", "The magnetic order is undecided, since the lowest states are too close to rank with confidence.", "The gap depends on the order: in r²SCAN+rVV10 and on the same k-points, another state, with a net moment of 1.0 μB per formula unit, has a gap that is 0.09 eV narrower.", "We don't give the band gap with spin–orbit coupling, which is in doubt."]}, "run_times": {"this_property": ["r²SCAN+rVV10 single point with electric field gradients (36 atoms, 48 k-points, spin-polarised): 36 s on 16 vCPUs (Intel Xeon).", "r²SCAN+rVV10 single point (36 atoms, 48 k-points, spin-polarised): 70 s on 16 vCPUs (Intel Xeon).", "Together these used 28 vCPU-minutes."]}}